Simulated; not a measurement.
{"formula": "BaCu2BiSb", "space_group": "P4/nmm", "property": "relaxed structure and formation energy", "method": {"name": "r²SCAN+rVV10", "program": "our DFT code"}, "notes": ["A learned potential took the relaxation's first steps, and DFT finished it. No distortion of lower symmetry was looked for, except any that an order of spins or orbitals brings, so the crystal may be unstable against one.", "The values with spin–orbit coupling rest on a further run, with no atom moved. All the others leave it out. In our tests on six compounds, our DFT code and VASP differed by 0.01 eV per atom on average in the coupling's effect on the formation energy.", "The hull is built from a list of measured and predicted phases of these elements, in the same method. Most of those were relaxed by a learned potential and then loosely by DFT, which in a few left the potential's cell as it was.", "In our tests the cohesive energies of 22 transition metals missed by 0.4 eV per atom on average, and a compound carries its elements' errors in proportion.", "Without spin–orbit coupling, which lowers free atoms of Tl, Pb, Bi and Po, the cohesive energy is too high.", "The states at the Fermi level are averaged over about 0.1 eV.", "A label such as Cu1 counts that element's sites, in the structure's order.", "The formation energy is relative to bcc Ba, fcc Cu, rhombohedral Bi and rhombohedral Sb.", "Our list of phases has no other structure of this formula, so none was compared."], "structure": {"origin_choice": 2, "cell": {"a": 4.726, "c": 10.831}, "sites": [["Ba", "2c", 0.25, 0.25, 0.2313], ["Cu", "2a", 0.75, 0.25, 0], ["Cu", "2c", 0.25, 0.25, 0.6391], ["Bi", "2b", 0.75, 0.25, 0.5], ["Sb", "2c", 0.25, 0.25, 0.8779]], "relaxed_in": "r²SCAN+rVV10", "before_relaxation": {"source": "a calculated one from the Open Quantum Materials Database", "space_group": "P4/nmm", "origin_choice": 2, "cell": {"a": 4.763, "c": 11.037}, "sites": [["Ba", "2c", 0.25, 0.25, 0.2309], ["Cu", "2a", 0.75, 0.25, 0], ["Cu", "2c", 0.25, 0.25, 0.6426], ["Bi", "2b", 0.75, 0.25, 0.5], ["Sb", "2c", 0.25, 0.25, 0.879]]}}, "values": {"formation_energy_eV_per_atom": -0.5, "energy_above_hull_meV_per_atom": 23, "cohesive_energy_eV_per_atom": 3.67, "band_gap_eV": 0.0, "states_at_fermi_level_per_eV_per_atom": 0.31, "unenhanced_sommerfeld_coefficient_mJ_per_K2_per_mol_of_atoms": 0.74, "density_g_per_cm3": 8.17, "volume_Å3_per_atom": 24.19, "magnetic_order": "none", "formation_energy_with_spin_orbit_eV_per_atom": -0.486, "band_gap_with_spin_orbit_eV": 0.0, "states_at_fermi_level_with_spin_orbit_per_eV_per_atom": 0.35, "dimensions_of_bonding": 3, "is_polar": false, "nearest_neighbours_Å": {"Cu–Sb": 2.59, "Cu–Bi": 2.8, "Ba–Cu": 3.44}, "neighbours": {"Ba": "8 Cu (4 at 3.44 and 4 at 3.62 Å), 4 Sb at 3.54 Å and 4 Bi at 3.75 Å [1 more Sb at 3.83 Å]", "Cu1": "4 Sb at 2.71 Å, 4 Cu at 3.34 Å and 4 Ba at 3.44 Å", "Cu2": "1 Sb at 2.59 Å, 4 Bi at 2.80 Å and 4 Ba at 3.62 Å", "Bi": "4 Cu at 2.80 Å, 4 Bi at 3.34 Å and 4 Ba at 3.75 Å [distorted cuboctahedron]", "Sb": "5 Cu (1 at 2.59 and 4 at 2.71 Å) and 4 Ba at 3.54 Å [1 more Ba at 3.83 Å]"}, "lowest_mixture_of_other_formulas": [{"formula": "BaCu2Sb2", "space_group": "P4/nmm", "share_of_atoms": 0.5, "formation_energy_eV_per_atom": -0.557, "structure_is_from": "the Materials Project"}, {"formula": "BaBi2", "space_group": "P2_1/m", "share_of_atoms": 0.3, "formation_energy_eV_per_atom": -0.817, "structure_is_by_analogy": true}, {"formula": "Cu", "share_of_atoms": 0.2}], "energy_above_that_mixture_meV_per_atom": 23}, "notes_on_the_results": {"notes": ["No lower state came from starting with parallel spins."], "on_the_method": {"known_error": "On compounds with a large volume per atom in our tests, it missed measured formation enthalpies by 0.06 eV per atom and volumes by 1.7% on average. Its competing phases and elements may have used any of our builds. Put on one zero, their energies agreed within 0.13 meV per atom in nine of ten, but about one magnetic run in fifty ended in another state."}}, "run_times": {"relaxation_and_ground_state": ["The learned potential PET-MAD, first guess at the structure, which DFT may not use (10 atoms): 14 s on 4 vCPUs (AMD EPYC).", "Our DFT code, r²SCAN+rVV10 single point, 5 runs (10 atoms): from 10 s (128 k-points, light settings) to 18 s (384 k-points) on 4 vCPUs (AMD EPYC), summing to 75 s.", "Our DFT code, r²SCAN+rVV10 relaxation (10 atoms, 192 k-points, 5 steps): 12 s on 16 vCPUs (AMD EPYC).", "Our DFT code, r²SCAN+rVV10 single point with band energies (10 atoms, 196 k-points, bands at 93 k-points): 15 s on 16 vCPUs (AMD EPYC).", "Our DFT code, r²SCAN+rVV10 single point with density of states (10 atoms, 72 k-points, 576-point k-mesh for the density of states): 13 s on 16 vCPUs (AMD EPYC).", "Our DFT code, r²SCAN+rVV10+SOC single point with density of states (10 atoms, 72 k-points, 576-point k-mesh for the density of states): 23 s on 16 vCPUs (AMD EPYC).", "Together these used 23 vCPU-minutes."]}}